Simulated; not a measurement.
{"formula": "Y7C2Sb3", "space_group": "Cmmm", "property": "orbital make-up of the electronic states", "method": {"name": "r²SCAN, with Löwdin's projections of the states", "program": "our DFT code", "known_error": "In our tests on 61 crystals, our DFT code and VASP agreed within 0.05 eV on a centre and 1 point on a share nine times in ten, but another choice of orbitals often changes a share by 10 to 60% of itself, and typically moves a centre by 0.1 eV, or by 0.3 for an early metal's d and 0.7 for a metal's p."}, "notes": ["Our DFT code projects the states on free atoms' orbitals, made orthogonal by Löwdin's method, and our own script averages over energy, so counts and shares are approximate.", "A shell's centre is the mean energy of the middle 80% of its filled states, over all its element's atoms, and its marks are the means around their 10% and 90% points. Its count includes its share of the bonds, so a formally empty shell has one too.", "Energies are from the Fermi level, and states are counted down to −17 eV. A shell may have gaps between its marks, so its centre is a mean and needn't be a level. Weight in a distant band can pull a mark far out, and the centre too.", "Densities of states are of both spins, and are converged to about 5%, except beside narrow peaks and in dips. Those at the Fermi level are averaged over about 0.1 eV, so beside a steep edge they take in its tail.", "The rest of the states lies in shells that aren't named, such as most elements' outer s, or in no orbital, as between the atoms. Most metals' empty p shells aren't projected on, so their neighbours' counts and shares take in part of that weight.", "The d shell of Y is wide enough to take in part of the neighbours' states, so its weight in the filled states and at the Fermi level can be too high.", "These states are calculated without spin–orbit coupling, which would split Sb 5p.", "The remaining notes are on the crystal's structure and ground state.", "r²SCAN can give a metal moments that are too large, or that the real one lacks, and can choose the wrong order."], "caution": "The crystal's structure or ground state is in some doubt; see the notes after the results.", "values": {"filled_shells": {"Y 4d": {"electrons_per_atom": 2.1, "centre_eV": null, "lower_mark_eV": null, "upper_mark_eV": -0.3}, "C 2p": {"electrons_per_atom": 3.3, "centre_eV": -2.66, "lower_mark_eV": -4.1, "upper_mark_eV": -1.6}, "Sb 5s": {"electrons_per_atom": 1.5, "centre_eV": -9.98, "lower_mark_eV": -10.4, "upper_mark_eV": -8.7}, "Sb 5p": {"electrons_per_atom": 3.8, "centre_eV": -3.3, "lower_mark_eV": -4.5, "upper_mark_eV": -2.0}}, "states_at_the_fermi_level_per_eV_per_atom": 0.53, "mean_states_per_eV_per_atom_in_ranges_from_the_fermi_level": {"−1.5 to 0 eV": 0.26, "−0.3 to 0 eV": 0.55, "0 to 0.3 eV": 0.46, "0 to 1.5 eV": 0.83}, "shares_at_the_fermi_level_percent": {"Y 4d": 81, "Sb 5p": 5, "C 2p": 4, "Sb 5s": 1, "the rest": 8}, "states_at_the_fermi_level_per_eV_per_atom_of_its_element": {"Y 4d": 0.74, "C 2p": 0.13, "Sb 5s": 0.018, "Sb 5p": 0.11}}, "structure": {"cell": {"a": 4.872, "b": 24.842, "c": 4.788}, "sites": [["Y", "2a", 0, 0, 0], ["Y", "4i", 0, 0.1995, 0], ["Y", "4i", 0, 0.4013, 0], ["Y", "4j", 0, 0.0975, 0.5], ["C", "4i", 0, 0.0987, 0], ["Sb", "2c", 0.5, 0, 0.5], ["Sb", "4j", 0, 0.3135, 0.5]], "relaxed_in": "r²SCAN", "starting_structure": "a calculated one from the Alexandria database"}, "ground_state": {"method": "r²SCAN", "program": "our DFT code", "energy_above_hull_meV_per_atom": 94, "magnetic_order": "antiferromagnetic", "kind_of_order_is_decided_in_this_method": false}, "notes_on_the_results": {"notes": ["Part of Y 4d lies far down, among the s bands, which pull its lower mark down to −7.8 eV, and can pull its centre too, which comes out at −2.70 eV, so neither is given as a value.", "Within 1.5 eV of the Fermi level the density of states, per eV and atom and averaged over about 0.1 eV, is highest (1.31) at +1.10 eV. Within 1.5 eV of the Fermi level it is lowest (0.043) at −1.00 eV.", "The remaining notes are on the crystal's structure and ground state.", "The magnetic order is undecided, since the lowest states are too close to rank with confidence."]}, "run_times": {"this_property": ["Our DFT code, r²SCAN single point with density of states (24 atoms, 168 k-points, 588-point k-mesh for the density of states, spin-polarised): 3.0 min on 16 vCPUs (AMD EPYC)."]}}